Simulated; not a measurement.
{"formula": "Cr2ZrTaO8", "space_group": "Cmmm", "property": "optical response and colour of a metal", "method": {"name": "r²SCAN+U (U = 1 eV on Cr)", "program": "dft", "known_error": "In our tests on 21 metals, its reflectance near 633 nm missed the measured one by 4 percentage points in the median, but by 19 to 28 in copper, TiN and AuAl₂, and in an earlier test by 38 in VN."}, "notes": ["The spectrum is that of independent particles, without local fields or spin–orbit coupling. The free electrons' damping isn't calculated, but taken as 0.1 eV. The transitions between bands are smeared by 0.1 eV, and their lifetimes, which would smooth peaks and dips, are left out.", "A reflectance is a flat surface's at normal incidence, and the colour is that of its mirror reflection in daylight. They and ε are means over polarisations. The film is free-standing and has that mean ε, and the sunlight is AM1.5G. The sphere is far smaller than the wavelength, and a value for a range is a mean over photon energy.", "These are the figures of the magnetic order that is given, and can change much with that order. The plasma energy and colour can be far off if the moments are false.", "The lowest plasmon is taken as the first energy at which ε₁ rises through zero with an ε₂ under 2, or under 5 if that zero is sharp. The strongest peak of energy loss can lie far higher.", "The remaining notes are on the crystal's structure and ground state.", "r²SCAN+U can choose the wrong magnetic order, or give one to a crystal that really has none."], "caution": "The crystal's structure or ground state is in some doubt; see the notes after the results.", "values": {"unscreened_plasma_energy_of_free_electrons_eV": 1.62, "least_unscreened_plasma_energy_over_polarisations_eV": 1.5, "polarisation_of_plasmon_and_onset": "along b", "lowest_plasmon_eV": 0.8, "interband_onset_eV": 0.54, "width_of_clear_window_above_plasmon_eV": 0.0, "reflectance_percent": {"450 nm": 18, "550 nm": 15, "633 nm": 13, "650 nm": 13}, "permittivity_at_633_nm": {"ε1": 4.6, "ε2": 0.41}, "interband_ε2": {"0.5 eV": 2.4, "0.75 eV": 4.2, "1 eV": 1.7, "1.25 eV": 0.68, "1.5 eV": 1.0, "2 eV": 0.35, "3 eV": 0.79, "5 eV": 6.6}, "colour_CIELAB": {"L*": 46, "a*": -1, "b*": -6, "C*": 6}, "sunlight_absorbed_by_an_opaque_piece_percent": 84, "daylight_through_a_10_nm_film_percent": 91, "width_of_hyperbolic_range_eV": 0.0, "absorption_of_a_small_sphere_in_water_um2_per_um3": {"400 to 700 nm": 1.7, "700 to 1350 nm": 4.0}, "mean_interband_ε2_from_800_to_2500_nm": 2.0}, "structure": {"cell": {"a": 6.554, "b": 6.544, "c": 6.169}, "sites": [["Cr", "4k", 0, 0, 0.2503], ["Zr", "2b", 0.5, 0, 0], ["Ta", "2c", 0.5, 0, 0.5], ["O", "4g", 0.1835, 0, 0], ["O", "4h", 0.1935, 0, 0.5], ["O", "8n", 0, 0.2989, 0.2623]], "relaxed_in": "r²SCAN+U (U = 1 eV on Cr)", "starting_structure": "a calculated one from the Alexandria database"}, "ground_state": {"method": "r²SCAN+U", "program": "dft", "energy_above_hull_meV_per_atom": 71, "magnetic_order": "ferromagnetic"}, "notes_on_the_results": {"notes": ["The free electrons' plasma energy is 1.62 eV (1.5 along a, 1.8 along b and 1.6 along c). The plasmon is given for light polarised along b, where the crystal conducts best. With the transitions between bands, the lowest plasmon lies at 0.80 eV, where that polarisation's ε₁ rises through zero and ε₂, with the free electrons' part, is 1.9. By axis, the lowest plasmons are: none under 8 eV (a zero at 0.54 eV is too damped) along a, 0.80 eV along b and none under 8 eV (a zero at 1.05 eV is too damped) along c.", "Up to 8 eV, the mean ε₂ of the transitions between bands has local peaks of 4.1 at 0.7 eV, 1.0 at 1.5 eV and 7.0 at 5.6 eV. For light polarised along b, the ε₂ of the transitions between bands first reaches 1 at 0.54 eV. It is over 1 at the plasmon, so no clear window, in which it would stay under 1, opens there.", "At 633 nm, depending on the polarisation, it reflects 12% along a, 13% along b and 15% along c, a contrast of 3 points.", "Between 0.5 and 5 eV, a small sphere of it in water absorbs with its most prominent peak at 0.58 eV, where its cross-section for each volume is 12 μm² per μm³ and ε is −3.4 + 2.7i for the polarisation that absorbs most. By 5 eV that cross-section has risen further, to 23. The sphere's plasmon needs ε₁ near −3.5 and a small ε₂.", "From 6.84 eV to 7.66 eV, ε₁ is negative for one polarisation and positive for another, and that is the widest of several such stretches. But to count as hyperbolic it has to be larger in size than ε₂ in both, and no such range is 0.05 eV wide. Within that stretch it comes nearest at 7.48 eV, where ε is −0.40 + 3.2i along a, 1.5 + 3.6i along b and 1.2 + 4.5i along c.", "The remaining notes are on the crystal's structure and ground state.", "The ground state's Fermi level lies about 0.6 eV below a gap of about 1.0 eV, with 1 hole between them for every 12 atoms.", "The crystal comes out as a metal with its U, which suits insulators: a U favours moments, and an order of charges or orbitals that would open a gap can be missed."]}, "run_times": {"this_property": ["r²SCAN+U single point with independent-particle optics (12 atoms, 640 k-points, 64 empty bands, k·p interpolation between the k-points, spin-polarised): 24 min on 16 vCPUs (AMD EPYC)."]}}